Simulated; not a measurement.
{"formula": "Ir2GeSi", "space_group": "P2_1/c", "property": "plasma frequency and Fermi velocity", "method": {"name": "r²SCAN", "program": "The DFT code and BoltzTraP2 26.3.1", "known_error": "In our tests on 28 metals, its plasma frequencies missed the measured ones by 13% in the median and were mostly too high, most of all in the magnets Fe and FeSn, at 1.7 and 2.6 times the measured."}, "notes": ["BoltzTraP2 interpolated the bands from 654 irreducible k-points. The sums over the Fermi surface are at 300 K, without spin–orbit coupling. The plasma frequency is Drude's, unscreened. All electrons are taken to have one mean free path λ, which isn't calculated. Correlations that make electrons heavier are left out."], "structure": {"cell": {"a": 6.81, "b": 6.272, "c": 5.562, "beta": 90.42}, "sites": [["Ir", "4e", 0.1043, 0.2061, 0.0049], ["Ir", "4e", 0.348, 0.7049, 0.5029], ["Ge", "4e", 0.3763, 0.0846, 0.3117], ["Si", "4e", 0.1227, 0.5573, 0.1859]], "relaxed_in": "r²SCAN", "starting_structure": "a calculated one from the Alexandria database"}, "values": {"plasma_frequency_eV": 3.83, "rms_fermi_velocity_1e5_m_per_s": 4.63, "resistivity_times_mean_free_path_1e-16_ohm_m2": 16.6, "lowest_plasma_frequency_eV": 2.58, "highest_plasma_frequency_eV": 5.52, "resistivity_times_mean_free_path_along_best_axis_1e-16_ohm_m2": 8.95, "resistivity_times_mean_free_path_along_worst_axis_1e-16_ohm_m2": 30.3}, "ground_state": {"method": "r²SCAN", "program": "dft", "energy_above_hull_meV_per_atom": 0, "magnetic_order": "none"}, "notes_on_the_results": {"notes": ["The plasma frequency is 5.52 eV along a, 2.61 along c and 2.58 along b, with a root mean square of 3.83. On their own k-mesh, these sums have 0.39 states per eV and atom at the Fermi level.", "The resistivity times λ is 8.95 × 10⁻¹⁶ Ω m² along a, 27.5 along c and 30.3 along b, with a harmonic mean of 16.6."]}, "run_times": {"this_property": ["r²SCAN single point with band energies, 5 runs (16 atoms, 200 k-points): from 19 s (bands at 93 k-points) to 42 s (bands at 654 k-points) on 16 vCPUs, summing to 2.4 min.", "BoltzTraP2, band interpolation and Boltzmann transport, 3 runs (16 atoms, 6 bands): from 5 s (93 irreducible k-points) to 6 s (248 irreducible k-points) on 4 vCPUs (AMD EPYC), summing to 16 s.", "Together these used 39 vCPU-minutes."]}}